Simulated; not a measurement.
{"title": "The resistivity that dilute Ge adds to ZrSi2", "method": "Plane-wave PAW DFT in our DFT code, at 570 eV with a Fermi–Dirac smearing of 0.1 eV. In a small cell of 72 sites, r²SCAN relaxed each defect from one or more shaken starts with no symmetry, and the lowest end was searched for lower electronic and magnetic states in each functional but LAK, which is run without spin, and only where r²SCAN finds no moment. A moment that gains under 0.01 eV is dropped. That form, and up to two within 0.2 eV of it, were then relaxed with their symmetry held in a large cell of 216 sites at the crystal's own lattice, which chose between them. The resistivity is that of a lone defect in the infinite metal, to all orders in the large cell's self-consistent potential (on 3×3×3 k-points), and is averaged over its equivalent sites and orientations. One at.% is one defect for each 100 of the crystal's atoms. PBEsol, RPBE and LAK take the same structure, scaled to their own volume of the crystal. It's the cold, dilute limit, with no phonons, clusters or Kondo effect, and with no spin–orbit coupling unless that is named.", "our tests": "In our r²SCAN tests on about ten symmetric defects in six good metals, a denser mesh or a smearing of 0.04 eV changed the resistivity by at most 2%, and a cell of half the size by at most 4% (or 5% for one very weak scatterer). On 28 impurities' places, about twice as many fresh starts of the same kinds found nothing lower by more than about 0.01 eV, but other kinds of start often did. The functionals' spread is no bound on the error. Where H, B, C, N, O, F, P, S, Cl or Ar stands for a host atom, it was also searched from farther off that site. That found a lower form or pair at about one site in five, as their records say. Other guests had that search only in a few roomy hosts. About 600 of the searched sites also had a wider search in VASP, which led to a still lower form or pair at about 4% of them, so some of the rest probably have one too.", "lab check": "This method passed its lab check on elemental metals. The main method differed from the measured residual resistivities of 67 solutes and vacancies, in 12 elemental metals, by 30% on average, where our limit for passing is 35%. The 6 vacancies were off by a factor of 1.6 on average (5 too high), and the 12 solutes in cobalt by a factor of 1.6 on average (11 too low). The worst was a magnetic solute, too low by a factor of 4.9 in r²SCAN, but within a quarter in three other functionals. The main method differed from 6 less certain values, among them Ru's only two, by a factor of 2.3 on average. We found no measurement for Rh, Ir or a compound.", "host": {"formula": "ZrSi2", "structure": "C49", "space group": "Cmcm (63)", "a, b and c in r²SCAN, Å": [3.689, 14.871, 3.665]}, "defects": [{"defect": "Ge on the Zr site", "the added resistivity in the dilute limit, in µΩ·cm per at.%, as a mean over directions": {"r²SCAN": 20.4, "PBEsol": 20.9, "RPBE": 20.2, "LAK": 19.8}, "the methods' range, as % of their mean": 5, "that resistivity along each axis, in r²SCAN": {"a": 14.6, "b": 33.1, "c": 13.5}, "that resistivity from the small cell, in r²SCAN": {"relaxed": 21.5, "with the host's atoms left on their sites": 20.6}, "the relaxed defect, in r²SCAN": {"nearest atoms' distances from it, Å (and those of their sites in the perfect crystal)": ["2 Si at 2.56 (2.46)", "2 Si at 2.58 (2.46)", "4 Si at 2.84 (2.91)"], "largest move of a host atom, Å": 0.12, "distance from the site's middle, Å": 0.5, "swelling of the crystal at a fixed number of sites, Å³, from the stress": 5.1, "Bader charge, e": 0.03, "host atoms' median Bader charges, e": {"Zr": 1.44}}, "search": {"starts": 1}}, {"defect": "Ge on the Si site 4c (number 1)", "the added resistivity in the dilute limit, in µΩ·cm per at.%, as a mean over directions": {"r²SCAN": 0.322, "PBEsol": 0.314, "RPBE": 0.304, "LAK": 0.287}, "the methods' range, as % of their mean": 11, "that resistivity along each axis, in r²SCAN": {"a": 0.203, "b": 0.533, "c": 0.23}, "that resistivity from the small cell, in r²SCAN": {"relaxed": 0.315, "with the host's atoms left on their sites": 0.134}, "the relaxed defect, in r²SCAN": {"nearest atoms' distances from it, Å (and those of their sites in the perfect crystal)": ["2 Si at 2.46 (2.42)", "4 Zr at 2.73 (2.71)", "2 Zr at 3.03 (3.02)"], "largest move of a host atom, Å": 0.04, "swelling of the crystal at a fixed number of sites, Å³, from the stress": 2.4, "Bader charge, e": -0.94, "host atoms' median Bader charges, e": {"Zr": 1.44}}, "search": {"starts": 1}}, {"defect": "Ge on the Si site 4c (number 2)", "the added resistivity in the dilute limit, in µΩ·cm per at.%, as a mean over directions": {"r²SCAN": 0.396, "PBEsol": 0.361, "RPBE": 0.394, "LAK": 0.397}, "the methods' range, as % of their mean": 9, "that resistivity along each axis, in r²SCAN": {"a": 0.257, "b": 0.726, "c": 0.206}, "that resistivity from the small cell, in r²SCAN": {"relaxed": 0.397, "with the host's atoms left on their sites": 0.123}, "the relaxed defect, in r²SCAN": {"nearest atoms' distances from it, Å (and those of their sites in the perfect crystal)": ["4 Si at 2.64 (2.60)", "4 Zr at 2.84 (2.82)"], "largest move of a host atom, Å": 0.04, "swelling of the crystal at a fixed number of sites, Å³, from the stress": 2.4, "Bader charge, e": -0.63, "host atoms' median Bader charges, e": {"Zr": 1.44}}, "search": {"starts": 1}}], "where it sits": {"about": "Each place's energy over the lowest one's, in eV, with any host atom that it replaces returned to the crystal. Vibrations are left out, and this doesn't say how much dissolves. The energies depend on the host's chemical potentials, and are given at the two outer bounds, where one of its own point defects costs nothing. A compound that forms a second phase first can stop an eV or more short of either. A functional is left out if those defects lack it, or if in it they would form by themselves. A place that is lowest at both bounds is lowest at any composition, and otherwise these don't settle it.", "at the bound that is rich in Zr": {"on the Zr site": {"r²SCAN": 4.89, "PBEsol": 5.41, "RPBE": 4.46}, "on the Si site 4c (number 1)": {"r²SCAN": 0.09, "PBEsol": 0.07, "RPBE": 0.1}, "on the Si site 4c (number 2)": {"r²SCAN": 0.0, "PBEsol": 0.0, "RPBE": 0.0}}, "at the bound that is rich in Si": {"on the Zr site": {"r²SCAN": 0.19, "PBEsol": 0.0, "RPBE": 0.03}, "on the Si site 4c (number 1)": {"r²SCAN": 0.09, "PBEsol": 0.14, "RPBE": 0.1}, "on the Si site 4c (number 2)": {"r²SCAN": 0.0, "PBEsol": 0.07, "RPBE": 0.0}}, "halfway between those": {"on the Zr site": {"r²SCAN": 2.54, "PBEsol": 2.67, "RPBE": 2.25}, "on the Si site 4c (number 1)": {"r²SCAN": 0.09, "PBEsol": 0.07, "RPBE": 0.1}, "on the Si site 4c (number 2)": {"r²SCAN": 0.0, "PBEsol": 0.0, "RPBE": 0.0}}}, "series": ["The resistivity of Ge in place of an atom in conductors for wiring", "The resistivity of foreign atoms on the Zr site of ZrSi2", "The resistivity of foreign atoms on the Si site 4c (number 1) of ZrSi2", "The resistivity of foreign atoms on the Si site 4c (number 2) of ZrSi2"], "structures, in r²SCAN": {"crystal": {"primitive vectors, Å": [[0.0, 0.0, -3.6654], [-3.6887, 0.0, 0.0], [-1.8443, 7.4354, 0.0]], "atoms, Å": ["Zr -3.6887 1.575 -0.9164", "Zr -1.8443 5.8604 -2.7491", "Si -1.8443 0.7683 -2.7491", "Si -3.6887 6.6671 -0.9164", "Si -1.8443 3.7137 -0.9164", "Si -3.6887 3.7217 -2.7491"], "supercell, in primitive vectors": [[-3, 3, 0], [3, 3, 0], [-3, 1, -2]]}, "Ge on the Zr site": {"place in the crystal, Å": [-3.689, 1.575, -0.916], "nearest atoms, from there": ["Ge 0 0.505 0", "Si -1.769 -0.825 1.787", "Si 1.769 -0.825 -1.787", "Si -1.769 -0.825 -1.787", "Si 1.769 -0.825 1.787", "Si 1.918 2.205 0", "Si -1.918 2.205 0", "Si 0 2.223 -1.919", "Si 0 2.223 1.919", "Si 1.836 -2.362 0", "Si -1.836 -2.362 0", "Zr 0 0.006 -3.669", "Zr 0 0.006 3.669", "Zr 0 -3.174 -1.849", "Zr 0 -3.174 1.849", "Zr -3.688 -0.002 0", "Zr 3.688 -0.002 0", "Si 1.855 2.143 -3.676", "Si -1.855 2.143 3.676", "Si -1.855 2.143 -3.676", "Si 1.855 2.143 3.676", "Si -3.695 2.146 1.84", "Si -3.695 2.146 -1.84", "Si 3.695 2.146 -1.84", "Si 3.695 2.146 1.84"]}, "Ge on the Si site 4c (number 1)": {"place in the crystal, Å": [-1.844, 0.768, -2.749], "nearest atoms, from there": ["Ge 0 0.046 0", "Si 0 -1.574 1.845", "Si 0 -1.574 -1.845", "Zr 1.858 0.815 -1.846", "Zr -1.858 0.815 -1.846", "Zr -1.858 0.815 1.846", "Zr 1.858 0.815 1.846", "Zr 1.85 -2.354 0", "Zr -1.85 -2.354 0", "Si 0 2.95 -1.837", "Si 0 2.95 1.837", "Si -1.849 2.957 0", "Si 1.849 2.957 0", "Si 0 -0.009 -3.661", "Si 0 -0.009 3.661", "Si -3.689 0.001 0", "Si 3.689 0.001 0", "Si 3.689 -1.535 1.833", "Si -3.689 -1.535 1.833", "Si 3.689 -1.535 -1.833", "Si -3.689 -1.535 -1.833", "Si 0 -4.486 0", "Zr 1.848 -2.346 3.669", "Zr 1.848 -2.346 -3.669", "Zr -1.848 -2.346 -3.669", "Zr -1.848 -2.346 3.669"]}, "Ge on the Si site 4c (number 2)": {"place in the crystal, Å": [-1.844, 3.714, -0.916], "nearest atoms, from there": ["Ge 0 -0.002 0", "Si -1.874 0.008 -1.861", "Si 1.874 0.008 -1.861", "Si 1.874 0.008 1.861", "Si -1.874 0.008 1.861", "Zr 0 2.155 -1.844", "Zr 0 2.155 1.844", "Zr -1.856 -2.148 0", "Zr 1.856 -2.148 0", "Si 0 -2.948 -1.833", "Si 0 -2.948 1.833", "Si -1.844 2.958 0", "Si 1.844 2.958 0", "Si 0 0 -3.665", "Si 0 0 3.665", "Si -3.688 -0.001 0", "Si 3.688 -0.001 0", "Si 0 -4.483 0", "Zr 1.846 -2.14 -3.667", "Zr -1.846 -2.14 -3.667", "Zr 1.846 -2.14 3.667", "Zr -1.846 -2.14 3.667", "Zr -3.69 2.148 1.833", "Zr -3.69 2.148 -1.833", "Zr 3.69 2.148 -1.833", "Zr 3.69 2.148 1.833"]}}, "run_times": ["r²SCAN relaxation of the perfect crystal in our DFT code (6 atoms): 23 s on 8 vCPUs (AMD EPYC).", "r²SCAN relaxations from several starts, without symmetry, in our DFT code, 3 runs (72 atoms): 430 to 1,143 s each on 16 vCPUs (Intel Xeon, Intel Xeon 6975P-C).", "r²SCAN search for lower electronic states in our DFT code, 3 runs (72 atoms): 510 to 647 s each on 16 vCPUs (Intel Xeon, Intel Xeon 6975P-C).", "PBEsol stresses of the perfect crystal, for its volume, in our DFT code (6 atoms): 41 s on 8 vCPUs (AMD EPYC).", "PBEsol search for lower electronic states in our DFT code, 3 runs (72 atoms): 217 to 315 s each on 16 vCPUs (AMD EPYC, Intel Xeon 6975P-C, Intel Xeon Platinum 8488C).", "RPBE stresses of the perfect crystal, for its volume, in our DFT code (6 atoms): 40 s on 8 vCPUs (AMD EPYC).", "RPBE search for lower electronic states in our DFT code, 3 runs (72 atoms): 238 to 525 s each on 16 vCPUs (Intel Xeon, Intel Xeon 6975P-C, Intel Xeon Platinum 8259CL).", "r²SCAN relaxation in our DFT code, 3 runs (216 atoms): 205 to 517 s each on 16 vCPUs (AMD EPYC, AMD EPYC 9755, Intel Xeon).", "r²SCAN residual resistivity in our DFT code, 9 runs (72 to 216 atoms): 153 to 902 s each on 16 vCPUs (AMD EPYC 9755, AMD EPYC 9R45, Intel Xeon, Intel Xeon 6975P-C).", "PBEsol residual resistivity in our DFT code, 3 runs (216 atoms): 420 to 1,664 s each on 16 vCPUs (Intel Xeon, Intel Xeon 6975P-C).", "RPBE residual resistivity in our DFT code, 3 runs (216 atoms): 437 to 871 s each on 16 vCPUs (AMD EPYC 9755, Intel Xeon 6975P-C).", "LAK stresses of the perfect crystal, for its volume, in our DFT code (6 atoms): 53 s on 8 vCPUs (AMD EPYC).", "LAK residual resistivity in our DFT code, 3 runs (216 atoms): 407 to 1,144 s each on 16 vCPUs (AMD EPYC, Intel Xeon, Intel Xeon 6975P-C).", "r²SCAN single point on the perfect supercell in our DFT code, 2 runs (72 to 216 atoms): 11 to 47 s each on 16 vCPUs (AMD EPYC).", "PBEsol single point on the perfect supercell in our DFT code (216 atoms): 28 s on 16 vCPUs (AMD EPYC).", "RPBE single point on the perfect supercell in our DFT code (216 atoms): 35 s on 16 vCPUs (AMD EPYC).", "r²SCAN stresses of the perfect crystal, for its volume, in our DFT code (6 atoms): 48 s on 8 vCPUs (AMD EPYC)."]}